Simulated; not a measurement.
{"material": "amorphous SiO₂/largely crystalline HfO₂ with an oxide layer of 75% Ce and 25% Sr", "family": "dipole layers between amorphous silica and largely crystalline hafnia", "design": {"dopant": "Sr", "codopant": "Ce", "share": 75}, "added_cations_1e14_per_cm2": {"Ce": 5.44, "Sr": 1.81}, "method": "Learned potentials made this structure. NEP89 quenched the two films, and PET-MAD relaxed them, and then, with every mass set to 25 u, melted the middle of the stack at 5000 K, held it at 3200 K for 4.5 ps, cooled it to 1400 K in 9 ps and then to 100 K, and relaxed it. r²SCAN at 500 eV (PAW, Γ point, dipole correction) then relaxed it for up to 12 steps, towards 0.12 eV/Å. Atoms tagged 0 stayed where the potentials put them, and those tagged 2 moved as one body. The undoped stacks' and crystalline oxides' values were calculated beforehand in the DFT code, with the same PAW files. A threshold shift is the vacuum step of a blank, which is the same stack with a layer of HfO₂, less this stack's.", "check_against_measurements": "This method missed its check: for six elements, differences between mean shifts were 0.32 V off, where 0.25 was allowed and predicting no change gives 0.44. That supports a large change's direction, and not its size. The other quantities are unchecked. No measured shift was compared for Ce. Measured with Sr alone, in other stacks: the most negative of five caps of unknown dose (Kirsch et al., Applied Physics Letters, 2008), whose shifts were 0.25 to 0.6 V in size (Sivasubramani et al., VLSI Symposium 2007).", "limits": "There is no silicon channel, gate metal or fixed charge, and the layer was put at the interface by hand. The potentials have no explicit long-range electrostatics. PET-MAD's energies favour large dipoles more than r²SCAN's do, so it probably exaggerates differences between layers. The slab's free faces can set its gap. The melt's height is fixed by an assumed volume for each oxide, which the added thickness mostly repeats.", "note": "This is one small glass. Its step scatters from glass to glass by 0.6 to 1.2 V, depending on the layer, so only the mean of many is a prediction. A state's shares are as the DFT code divides it among the atoms, and another division would give other shares.", "zero_of_the_shifts": "The blank only adds HfO₂ to HfO₂, which should shift nothing, yet its vacuum step lies 0.26 ± 0.05 V from that of the stack with no layer, for an unknown cause. So the zero of these shifts is unsure by about that much, and those from the blank were mostly more negative than the measured ones.", "threshold_shift_of_all_cells_V": {"mean": -0.599, "standard_error": 0.063, "cells": 122, "mean_from_the_stack_with_no_layer": -0.347}, "r2SCAN": {"vacuum_step_hafnia_less_silica_eV": -0.877, "slab_gap_eV": 0.798, "highest_filled_state_shares": {"O": 0.94, "Si": 0.04, "Hf": 0.0, "Sr": 0.02, "Ce": 0.0}, "lowest_empty_state_shares": {"O": 0.03, "Si": 0.0, "Hf": 0.0, "Sr": 0.0, "Ce": 0.97}, "threshold_shift_V": -0.091, "largest_force_left_eV_per_angstrom": 0.071, "dopants": {"Ce": {"effective_coordination_number": 4.85, "oxygen_bond_angstrom": 2.256, "share_of_its_oxygens_on_Si": 0.32, "share_of_its_oxygens_on_Hf": 0.72}, "Sr": {"effective_coordination_number": 5.24, "oxygen_bond_angstrom": 2.569, "share_of_its_oxygens_on_Si": 0.46, "share_of_its_oxygens_on_Hf": 0.62}}, "Si_O_Si_bridges": 40, "oxygens_on_one_Si": 16, "O_O_bonds": 0}, "structure_from_the_learned_potentials": {"cell_angstrom": [10.5, 10.5, 29.0], "elements": "O O O Si O O Si O O Si Si Si O O Si Si O Si O Si O Si Si Si O O Si O Si O O O Si Si O O Si O O Si O O Si O O O O O O O O O O Si O Si Si O O Si O O O O O O O O Si O O O O Hf Hf O O O O O O O O Hf Hf O O Hf O O O Hf O O O O Hf Hf O O O O Hf O Hf O O O Hf O Hf Hf O O O O O Hf Hf Hf O O O Hf Hf O O Hf O Hf O O O Hf O Hf O O O O Hf O Hf O Sr Ce O O Ce O O Ce O Ce O O O O O Ce Ce O Sr O O O", "tags": "0110111100111100010000100000110111010111101111010000110011100111100010102121122122212112121111111122221112222122121112211221221112222211211222111111111111111111111111", "positions_angstrom": [[9.99, 1.163, 5.202], [6.721, 1.283, 10.7], [3.099, 7.691, 12.524], [6.334, 0.602, 6.992], [10.442, 8.474, 9.122], [0.563, 4.231, 12.62], [7.074, 2.777, 11.225], [0.32, 9.331, 11.393], [8.33, 4.993, 7.695], [7.31, 4.896, 8.959], [10.463, 1.774, 9.134], [4.224, 8.674, 9.658], [8.27, 9.642, 10.47], [4.594, 5.549, 12.433], [10.016, 8.405, 7.583], [2.273, 7.023, 6.812], [2.165, 5.665, 5.914], [8.205, 6.142, 11.319], [5.89, 4.426, 8.278], [10.462, 2.546, 5.992], [2.137, 4.033, 7.984], [7.879, 7.685, 5.769], [4.218, 4.218, 11.576], [8.198, 4.75, 6.078], [9.816, 9.944, 7.082], [5.176, 10.099, 6.44], [4.969, 8.501, 6.662], [7.59, 0.715, 5.974], [5.695, 1.192, 15.428], [7.315, 6.191, 9.937], [8.616, 7.689, 7.207], [5.608, 3.352, 11.639], [0.305, 4.367, 11.03], [9.217, 9.175, 11.689], [2.608, 6.528, 8.337], [7.637, 3.664, 9.997], [9.007, 10.452, 5.757], [0.286, 2.969, 10.195], [3.202, 3.264, 12.395], [7.689, 0.422, 9.728], [4.782, 10.004, 10.27], [3.49, 7.952, 6.218], [4.552, 7.168, 12.135], [8.679, 7.624, 11.812], [8.944, 1.368, 9.416], [10.243, 1.282, 19.017], [8.546, 9.016, 5.005], [1.384, 5.301, 10.274], [6.987, 0.029, 8.357], [0.841, 7.789, 6.862], [8.214, 6.169, 5.235], [1.482, 3.083, 5.631], [4.621, 7.354, 10.539], [1.309, 0.361, 14.369], [6.249, 7.796, 5.924], [5.566, 3.624, 6.88], [2.522, 5.118, 9.16], [5.712, 7.929, 12.994], [0.946, 0.501, 9.433], [2.477, 4.132, 6.399], [10.492, 2.224, 7.574], [7.938, 2.611, 12.582], [0.228, 1.335, 13.694], [2.529, 8.89, 9.671], [0.782, 3.715, 15.535], [5.664, 2.043, 7.192], [4.088, 3.887, 6.251], [4.992, 8.235, 8.251], [1.029, 9.427, 9.9], [6.736, 4.058, 5.831], [3.78, 4.56, 10.047], [9.41, 3.754, 5.648], [3.442, 0.613, 21.981], [1.737, 0.653, 19.419], [2.029, 5.87, 22.466], [4.668, 3.398, 19.147], [1.918, 9.341, 20.315], [8.65, 2.371, 23.945], [8.652, 9.367, 23.946], [2.761, 5.44, 17.769], [0.914, 0.62, 22.18], [6.165, 4.122, 22.181], [0.592, 9.371, 23.992], [1.886, 8.083, 13.963], [9.946, 0.62, 23.573], [0.225, 7.467, 17.152], [3.581, 0.341, 18.652], [2.03, 9.37, 22.466], [7.0, 0.537, 14.721], [8.651, 5.872, 23.948], [8.509, 8.356, 15.875], [8.708, 4.375, 19.799], [7.718, 2.536, 20.216], [0.163, 7.19, 13.582], [7.452, 5.855, 20.431], [4.886, 0.022, 16.153], [8.493, 0.522, 19.709], [3.206, 9.866, 16.913], [8.693, 7.614, 21.988], [3.4, 9.368, 23.939], [8.694, 0.616, 21.99], [0.592, 2.371, 23.993], [8.747, 1.367, 14.156], [6.011, 2.454, 16.431], [2.822, 3.937, 19.326], [6.166, 0.622, 22.18], [3.44, 4.117, 21.982], [0.912, 4.12, 22.178], [4.693, 7.62, 23.567], [9.761, 6.317, 19.402], [7.282, 9.371, 22.473], [2.028, 2.371, 22.465], [7.266, 9.385, 20.408], [5.84, 2.37, 23.994], [9.624, 0.924, 16.192], [9.47, 5.255, 10.92], [4.424, 4.458, 15.338], [4.693, 0.619, 23.566], [9.946, 4.12, 23.572], [0.314, 5.335, 14.242], [3.496, 8.117, 18.052], [0.915, 7.619, 22.179], [6.167, 7.622, 22.182], [6.326, 2.692, 18.379], [4.693, 4.12, 23.567], [5.84, 5.87, 23.995], [7.306, 7.286, 18.184], [9.984, 9.457, 16.835], [2.334, 10.14, 13.344], [7.28, 2.371, 22.472], [3.398, 2.368, 23.936], [3.4, 5.871, 23.937], [0.593, 5.869, 23.992], [9.946, 7.619, 23.572], [2.074, 5.701, 20.261], [8.291, 7.67, 19.853], [3.442, 7.616, 21.981], [9.918, 3.956, 18.2], [7.103, 0.831, 18.418], [8.691, 4.118, 21.99], [7.281, 5.871, 22.474], [5.84, 9.372, 23.994], [0.208, 2.541, 17.099], [9.332, 9.234, 18.847], [4.621, 9.184, 20.063], [2.907, 3.241, 14.636], [1.983, 2.609, 17.945], [8.759, 9.843, 13.086], [7.581, 7.791, 14.058], [8.289, 3.098, 15.085], [4.806, 1.934, 14.257], [3.923, 6.393, 16.313], [2.18, 5.976, 14.748], [6.764, 4.269, 14.407], [3.22, 8.296, 15.502], [6.464, 6.239, 15.447], [7.409, 4.35, 18.217], [1.29, 10.019, 17.68], [2.182, 1.149, 15.523], [1.443, 7.269, 18.924], [8.563, 6.194, 17.002], [2.041, 2.4, 20.413], [4.263, 0.728, 12.113], [0.678, 9.507, 15.086], [8.948, 5.656, 14.987], [7.458, 5.646, 12.671]]}, "structure_after_r2SCAN": {"cell_angstrom": [10.5, 10.5, 29.0], "elements": "O O O Si O O Si O O Si Si Si O O Si Si O Si O Si O Si Si Si O O Si O Si O O O Si Si O O Si O O Si O O Si O O O O O O O O O O Si O Si Si O O Si O O O O O O O O Si O O O O Hf Hf O O O O O O O O Hf Hf O O Hf O O O Hf O O O O Hf Hf O O O O Hf O Hf O O O Hf O Hf Hf O O O O O Hf Hf Hf O O O Hf Hf O O Hf O Hf O O O Hf O Hf O O O O Hf O Hf O Sr Ce O O Ce O O Ce O Ce O O O O O Ce Ce O Sr O O O", "tags": "0110111100111100010000100000110111010111101111010000110011100111100010102121122122212112121111111122221112222122121112211221221112222211211222111111111111111111111111", "positions_angstrom": [[9.99, 1.163, 5.202], [6.71, 1.31, 10.703], [3.011, 7.676, 12.472], [6.334, 0.602, 6.992], [10.438, 8.478, 9.122], [0.546, 4.306, 12.597], [7.033, 2.812, 11.216], [0.314, 9.33, 11.392], [8.33, 4.993, 7.695], [7.31, 4.896, 8.959], [10.448, 1.8, 9.134], [4.214, 8.694, 9.638], [8.292, 9.694, 10.44], [4.572, 5.582, 12.426], [10.016, 8.405, 7.583], [2.273, 7.023, 6.812], [2.165, 5.665, 5.914], [8.176, 6.182, 11.283], [5.89, 4.426, 8.278], [10.462, 2.546, 5.992], [2.137, 4.033, 7.984], [7.879, 7.685, 5.769], [4.188, 4.256, 11.565], [8.198, 4.75, 6.078], [9.816, 9.944, 7.082], [5.176, 10.099, 6.44], [4.969, 8.501, 6.662], [7.59, 0.715, 5.974], [5.644, 1.345, 15.371], [7.284, 6.21, 9.911], [8.616, 7.689, 7.207], [5.563, 3.373, 11.621], [0.285, 4.407, 11.005], [9.208, 9.21, 11.665], [2.608, 6.528, 8.337], [7.633, 3.685, 10.007], [9.007, 10.452, 5.757], [0.271, 2.997, 10.196], [3.144, 3.329, 12.375], [7.682, 0.464, 9.714], [4.772, 10.017, 10.262], [3.49, 7.952, 6.218], [4.482, 7.196, 12.103], [8.621, 7.675, 11.762], [8.917, 1.431, 9.4], [10.009, 1.562, 18.834], [8.546, 9.016, 5.005], [1.367, 5.33, 10.251], [6.987, 0.029, 8.357], [0.841, 7.789, 6.862], [8.214, 6.169, 5.235], [1.482, 3.083, 5.631], [4.59, 7.366, 10.515], [1.267, 0.451, 14.234], [6.249, 7.796, 5.924], [5.566, 3.624, 6.88], [2.51, 5.124, 9.148], [5.613, 7.997, 12.967], [0.914, 0.518, 9.446], [2.477, 4.132, 6.399], [10.492, 2.224, 7.574], [7.899, 2.695, 12.571], [0.201, 1.46, 13.596], [2.521, 8.916, 9.643], [0.736, 3.831, 15.438], [5.664, 2.043, 7.192], [4.088, 3.887, 6.251], [4.992, 8.235, 8.251], [1.02, 9.44, 9.891], [6.736, 4.058, 5.831], [3.77, 4.582, 10.034], [9.41, 3.754, 5.648], [3.165, 0.912, 21.836], [1.534, 0.937, 19.256], [1.752, 6.168, 22.321], [4.409, 3.647, 18.947], [1.68, 9.621, 20.17], [8.373, 2.67, 23.801], [8.375, 9.666, 23.802], [2.51, 5.678, 17.678], [0.637, 0.919, 22.036], [5.888, 4.42, 22.036], [0.315, 9.669, 23.848], [1.782, 8.192, 13.859], [9.669, 0.918, 23.428], [0.072, 7.673, 17.075], [3.38, 0.608, 18.52], [1.753, 9.668, 22.322], [6.937, 0.697, 14.648], [8.374, 6.17, 23.803], [8.408, 8.525, 15.753], [8.448, 4.682, 19.701], [7.453, 2.82, 20.068], [0.066, 7.282, 13.486], [7.184, 6.147, 20.275], [4.835, 0.21, 16.151], [8.268, 0.794, 19.575], [3.075, 10.084, 16.787], [8.416, 7.913, 21.844], [3.123, 9.666, 23.794], [8.417, 0.914, 21.845], [0.314, 2.669, 23.849], [8.718, 1.466, 14.088], [5.97, 2.676, 16.289], [2.572, 4.2, 19.197], [5.889, 0.921, 22.036], [3.164, 4.416, 21.838], [0.636, 4.418, 22.033], [4.416, 7.918, 23.423], [9.518, 6.596, 19.308], [7.005, 9.669, 22.329], [1.751, 2.669, 22.321], [7.022, 9.676, 20.25], [5.562, 2.669, 23.85], [9.514, 1.09, 16.07], [9.45, 5.305, 10.895], [4.283, 4.613, 15.32], [4.416, 0.917, 23.422], [9.669, 4.418, 23.427], [0.234, 5.442, 14.178], [3.308, 8.338, 17.968], [0.638, 7.918, 22.035], [5.89, 7.92, 22.038], [6.123, 2.957, 18.28], [4.416, 4.418, 23.422], [5.563, 6.168, 23.85], [7.16, 7.549, 18.006], [9.851, 9.656, 16.722], [2.272, 10.216, 13.206], [7.003, 2.67, 22.328], [3.122, 2.666, 23.792], [3.123, 6.17, 23.793], [0.316, 6.167, 23.848], [9.669, 7.918, 23.427], [1.81, 5.965, 20.129], [8.048, 7.964, 19.709], [3.166, 7.914, 21.837], [9.688, 4.299, 18.057], [6.906, 1.094, 18.274], [8.414, 4.417, 21.845], [7.004, 6.169, 22.33], [5.563, 9.671, 23.849], [-0.076, 2.808, 17.026], [9.148, 9.5, 18.723], [4.389, 9.47, 19.976], [2.84, 3.305, 14.608], [1.729, 2.827, 17.807], [8.724, 9.9, 13.047], [7.516, 7.881, 13.964], [8.328, 3.23, 15.048], [4.731, 2.055, 14.198], [3.738, 6.578, 16.26], [2.057, 6.168, 14.752], [6.723, 4.371, 14.418], [3.143, 8.486, 15.395], [6.442, 6.334, 15.331], [7.183, 4.612, 18.081], [1.137, 10.215, 17.563], [2.2, 1.181, 15.388], [1.25, 7.598, 18.886], [8.497, 6.398, 16.941], [1.77, 2.682, 20.265], [4.223, 0.813, 12.035], [0.582, 9.641, 14.971], [8.893, 5.772, 14.955], [7.418, 5.698, 12.633]]}, "run_times": ["melt and quench of 2 cells with the learned potential PET-MAD, 64 runs (166 atoms): 2,033 to 5,588 s each on 4 vCPUs (AMD EPYC, Intel Xeon).", "r²SCAN relaxation, 128 runs (166 atoms): 487 to 14,001 s each on 16 vCPUs (AMD EPYC, Intel Xeon).", "HSE06 single point, 4 runs (166 atoms): 531 to 1,068 s each on 16 vCPUs (AMD EPYC, Intel Xeon)."]}